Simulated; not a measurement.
{"formula": "GaAs", "space_group": "F-43m", "property": "point defect", "of": {"defect": "Br on As's site"}, "method": {"name": "HSE06 supercell at one k-point, with the atoms relaxed from where r²SCAN left them after a search in PBEsol, and corrected for its size", "program": "VASP 6.6.1, with our DFT code for the band gap and the permittivities, and pydefect 0.10.1 for the correction", "known_error": "This sort of defect wasn't checked systematically, but donors' levels deeper than 0.1 eV were 0.3 eV from measured ones on average, and anion vacancies' 0.5 eV; those tests had no relaxation in the hybrid. This method failed a later check on impurities of many sorts, though it would have passed without the cases in Ge. It missed 11 of 52 measured levels, and we allowed at most a fifth. With each missed one put at a band edge, it was off by 17% of the gap on average, and a guess of mid-gap by 24%. That leaves out 54 more, which it hadn't settled or hadn't been run for. Of the 33 in hosts other than Ge it missed 2, and was off by 9%, against that guess's 24%."}, "notes": ["Only the nearest neighbours are listed, so longer bonds may be left out."], "caution": "Some of these results are doubtful; see the notes after them.", "structure": {"cell": {"a": 5.666}, "sites": [["Ga", "4a", 0, 0, 0], ["As", "4c", 0.25, 0.25, 0.25]], "relaxed_in": "r²SCAN", "starting_structure": "a measured one from the Crystallography Open Database"}, "values": {"host_band_gap_eV": 1.35, "stable_charges": null, "transition_levels": [{"charges": "+2/+1", "above_valence_band_eV": null, "below_conduction_band_eV": null}, {"charges": "+1/0", "above_valence_band_eV": null, "below_conduction_band_eV": null}]}, "ground_state": {"method": "r²SCAN", "program": "our DFT code", "energy_above_hull_meV_per_atom": 0, "magnetic_order": "none"}, "notes_on_the_results": {"notes": ["Charges from +2 to −2 were calculated, in a supercell of 54 atoms whose images lie 12.0 Å apart. There, at one mean-value k-point, away from Γ, VASP relaxed 18 defect structures with PBEsol, and then, with r²SCAN, the best at each charge that the defect held. A relaxation stops, often at its first step in the second functional, once it is predicted to gain under 4 meV more in the first or 8 meV in the second, and that gain is counted. One that runs out of steps may have up to 50 meV left. The size correction (after Kumagai and Oba) uses a static permittivity of 13.6.", "VASP then relaxed the perfect cell and five of the defect's structures in HSE06, on the same lattice. The perfect cell's atoms hardly moved. The valence-band top is the perfect cell's highest level, moved by r²SCAN's step from its k-point to the true top, and the gap of 1.4 eV is HSE06's by our DFT code.", "With r²SCAN, VASP also ran the states that are stable or nearly so in a larger supercell, of 128 atoms whose images lie 16.0 Å apart, but at a charge of +1, a carrier that was held in the first cell didn't stay localised there. So they all keep the first cell's energies, of which that state's is less sure than usual.", "As the Fermi level rises through the gap, the defect's charge seems to go from +2 to +1, then 0. (+2/+1) isn't settled: at a charge of +1, the search for a trapped electron found only one that has at most a quarter of its orbital on any one atom, and whose depth this method can't give. (+1/0) isn't settled: at a charge of +1, the search for a trapped electron found only one that has at most a quarter of its orbital on any one atom, and whose depth this method can't give. It isn't known whether the defect can turn negative.", "Counting from the valence-band top, the study from r²SCAN's energies, in the same gap, has (+2/+1) at 1.23 eV; (+1/0) not settled.", "At a charge of +2, it has 4 Ga at 2.72 to 2.83 Å, where As had 4 Ga at 2.45 Å.", "At a charge of 0 it can rearrange, but the best such structure that was found misses being stable by 0.41 eV where it comes nearest: it has 4 Ga at 2.62 to 2.96 Å, where As had 4 Ga at 2.45 Å, and lies 0.9 Å off the site.", "The defect's own relaxation in HSE06 gained 0.00 eV at +2, 0.01 eV at +1, 0.01 eV at 0, 0.01 eV at −1 and 0.01 eV at −2.", "These further numbers aren't settled. By HSE06's own states, at +2, +1, 0, −1 and −2, (+2/+1) lies 0.06 eV inside the conduction band, and (+1/0) lies 0.32 eV inside the conduction band.", "The functionals r²SCAN and DD-RSH-CAM agree that this defect can turn positive (a donor level), and that it is stable at a charge of +2, +1 and 0. A level counts here however deep it is, and needn't dope the crystal. Further charges may be stable in each. The defect has no settled list of charges in HSE06. The one level that can be compared is (+2/+1): r²SCAN and DD-RSH-CAM put it 91% and 93% of the way up their gaps, and differ by 2% of the gap. Levels that aren't settled in r²SCAN, HSE06 or DD-RSH-CAM are left out of this comparison, and the functionals may differ more on those. These results aren't independent: each hybrid starts from r²SCAN's structures and spins and tries no other charge, and r²SCAN takes HSE06's band edges.", "The remaining notes are on the crystal's structure and ground state.", "At its size, the gap in r²SCAN is typically 20 to 40% too narrow, by our tests, and can be under half the real one."]}, "run_times": {"this_property": ["Our DFT code, r²SCAN single point (2 atoms, 6×6×6 k-mesh): 3 s on 4 vCPUs (AMD EPYC).", "Our DFT code, HSE06 single point with band energies (2 atoms, 7×7×7 k-mesh, bands at 1 k-point): 8 s on 16 vCPUs (AMD EPYC).", "Our DFT code, r²SCAN single point with band energies (2 atoms, 7×7×7 k-mesh, bands at 4 k-points): 4 s on 4 vCPUs (AMD EPYC).", "Our DFT code, r²SCAN DFPT Γ-point phonons, permittivity and Born charges with their ground state (2 atoms, 8×8×8 k-mesh, further k-points of its own for the field's response): 16 s on 4 vCPUs (Intel Xeon).", "pydefect, finite-size charge corrections, 29 runs: 2 to 3 s each on 4 vCPUs (AMD EPYC), summing to 70 s.", "Its runs, timed or not, include those on the perfect crystal, and the semilocal search for the defect's structures."]}}